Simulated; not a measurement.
{"formula": "Al6Ge5", "space_group": "R-3c", "property": "point defect", "of": {"defect": "As on Ge's site", "site": ["Ge", "12c", 0, 0, 0.1435]}, "method": {"name": "r²SCAN supercell at one k-point, searched from several starting structures in PBEsol, corrected for its size, and set against HSE06's band edges", "program": "VASP 6.6.1, with our DFT code for the band edges and the permittivity, and pydefect 0.10.1 for the correction", "known_error": "Twenty donors' levels were 0.15 eV from measured ones on average, but the seven deeper than 0.1 eV were 0.4 off and the worst 1.4; formation energies were 0.5 eV off for Schottky and Frenkel pairs, nearly all in halides, and a like calculation of neutral oxygen vacancies was 0.8 eV off."}, "notes": ["Charges from +1 to −1 were calculated, in a supercell of 66 atoms whose images lie 11.5 Å apart. There, at one mean-value k-point, away from Γ, VASP relaxed nine defect structures with PBEsol, and then, with r²SCAN, the best at each charge that the defect held. A relaxation stops, often at its first step in the second functional, once it is predicted to gain under 4 meV more in the first or 8 meV in the second, and that gain is counted. One that runs out of steps may have up to 50 meV left. The size correction (after Kumagai and Oba) uses a static permittivity of 32 to 49 by axis. Of two sites it is on the one that is lowest at a charge of +1, by 0.17 eV in PBEsol. Its other charges were started only there, and on another site its levels may differ.", "Only the nearest neighbours are listed, so longer bonds may be left out."], "caution": "Some of these results are doubtful; see the notes after them.", "values": {"host_band_gap_eV": 0.83, "stable_charges": [1, 0], "transition_levels": [{"charges": "+1/0", "above_valence_band_eV": 0.82, "below_conduction_band_eV": 0.0, "kind": "shallow donor"}], "formation_energy_with_fermi_level_at_valence_band_top_eV": {"+1": 0.29, "0": 1.11}, "formation_energy_with_fermi_level_in_mid_gap_eV": 0.7, "growth_for_these_energies": {"favours_the_defect": "most", "chemical_potentials_from_elements_at_0_K_eV": {"As": -1.25, "Ge": 0.0}, "in_equilibrium_with": ["the phases into which the crystal would decompose, in its place", "elemental Al", "solid AlAs from the Materials Project"]}}, "structure": {"cell": {"a": 11.456, "c": 11.665}, "sites": [["Al", "36f", 0.0763, 0.2388, 0.4091], ["Ge", "12c", 0, 0, 0.1435], ["Ge", "18e", 0.3498, 0, 0.25]], "relaxed_in": "r²SCAN", "starting_structure": "a calculated one from the Materials Project"}, "ground_state": {"method": "r²SCAN", "program": "our DFT code", "energy_above_hull_meV_per_atom": 47, "magnetic_order": "none"}, "notes_on_the_results": {"notes": ["Aligned by the mean electrostatic potential, HSE06's valence-band top lies 0.13 eV below r²SCAN's, and its conduction-band bottom 0.03 eV above r²SCAN's, whose gap is 0.67 eV with the supercell's settings. Unless it is said below, a deep level stays put while those edges move, so its depth changes by that edge's shift.", "The level (+1/0) is shallow: no deeper state of its electron was found by a search that began in PBEsol, and a hydrogen-like model with a calculated band mass of 0.24 free-electron masses binds it by under 0.01 eV.", "At a charge of +1, it has 3 Al at 2.51 Å and 1 Ge at 2.51 Å, where Ge had 1 Ge at 2.48 Å and 3 Al at 2.50 Å.", "These energies put the crystal 47 meV per atom above its competing phases of other formulas, so it is taken as level with them, which narrows the chemical potentials' range or fixes them.", "At a charge of −1 the extra electrons spread widely from each of the search's usual starting structures that settled in PBEsol, whose conduction band lies too low. So four distorted starting structures were relaxed again at a k-point where that band lies 0.37 eV higher. None gave a settled structure with those electrons localised in the gap. A DX centre isn't ruled out.", "The remaining notes are on the crystal's structure and ground state.", "At its size, the gap in r²SCAN is typically 20 to 40% too narrow, by our tests, and can be under half the real one."]}, "run_times": {"this_property": ["Our DFT code, r²SCAN single point (22 atoms, 3×3×3 k-mesh): 7 s on 4 vCPUs (AMD EPYC).", "Our DFT code, HSE06 single point with band energies (22 atoms, 54 k-points, bands at 6 k-points): 5.0 min on 16 vCPUs (AMD EPYC).", "Our DFT code, r²SCAN single point with band energies (22 atoms, 54 k-points, bands at 4 k-points): 11 s on 4 vCPUs (AMD EPYC).", "Our DFT code, r²SCAN DFPT Γ-point phonons, permittivity and Born charges with their ground state (22 atoms, 54 k-points, 250-point k-mesh for the density and further k-points of its own for the field's response): 2.5 min on 16 vCPUs (AMD EPYC).", "pydefect, finite-size charge corrections, 8 runs: 2 to 3 s each on 4 vCPUs (AMD EPYC), summing to 19 s.", "Its runs, timed or not, include those on the perfect crystal, and any on an element, but not those behind its hull of competing phases."]}}